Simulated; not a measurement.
{"formula": "CeAmV2O8", "space_group": "I-4m2", "property": "relaxed structure and formation energy", "method": {"name": "r²SCAN+U (U = 1 eV on Ce and 1 eV on V)", "program": "dft", "known_error": "On oxides and halides of Ce and uranium in our tests, it missed measured formation enthalpies by 0.04 eV per atom on average."}, "notes": ["DFT took every step of the relaxation. No distortion of lower symmetry was looked for, except any that an order of spins or orbitals brings, so the crystal may be unstable against one.", "The values with spin–orbit coupling rest on a further run, with no atom moved and the spins started along c. All the others leave it out.", "The hull is built from a list of measured and predicted phases of these elements, in the same method. Most of those were relaxed by a learned potential and then loosely by DFT, which in a few left the potential's cell as it was.", "The energies of the metals with a U, and of O₂, F₂ and Cl₂, each have a shift that is fitted to measured formation enthalpies.", "The density takes Am's mass number as 243.", "The states at the Fermi level are averaged over about 0.1 eV.", "A label such as V1 counts that element's sites, in the structure's order.", "Our list of phases has no other structure of this formula, so none was compared.", "Nearly all the compounds of Am from which the hull is built are copies of like elements' compounds, so a missing competing phase is likelier than usual.", "A partly filled 5f shell has several states in r²SCAN, and a calculation can end in one that is up to 0.1 eV per atom above the lowest, with another gap and another ranking of the magnetic orders. In our tests against measurement, r²SCAN bound trivalent americium too weakly, by about 0.8 eV for each Am atom, and tetravalent by 0.4. So it can make americium divalent where it really isn't.", "The moments on americium are the spins alone, without the orbital moment. In trivalent americium, the usual kind, the orbital moment cancels the spin, so americium may really have no moment.", "Americium has no stable isotope, so this crystal is radioactive.", "The electrons with a U may settle in several states, and this is the lowest that a search found in this cell. The moment on Ce is the spin alone, without the orbital moment, which opposes the spin and is usually larger.", "The formation energy isn't corrected for spin–orbit coupling.", "r²SCAN+U can choose the wrong magnetic order, or give one to a crystal that really has none."], "caution": "Some of these results are doubtful; see the notes after them.", "values": {"formation_energy_eV_per_atom": -3.07, "energy_above_hull_meV_per_atom": 0, "band_gap_eV": 0.0, "states_at_fermi_level_per_eV_per_atom": 0.62, "unenhanced_sommerfeld_coefficient_mJ_per_K2_per_mol_of_atoms": 1.45, "density_g_per_cm3": 5.84, "volume_Å3_per_atom": 14.53, "magnetic_order": "ferromagnetic", "kind_of_order_is_decided_in_this_method": false, "net_moment_μB_per_formula_unit": 7.0, "band_gap_with_spin_orbit_eV": 0.0, "states_at_fermi_level_with_spin_orbit_per_eV_per_atom": 0.53, "dimensions_of_bonding": 3, "is_polar": false, "nearest_neighbours_Å": {"V–O": 1.71, "Am–O": 2.41, "Ce–O": 2.41}, "neighbours": {"Ce": "8 O (4 at 2.41 and 4 at 2.52 Å) [distorted CeO₈ triangular dodecahedron]", "Am": "8 O (4 at 2.41 and 4 at 2.51 Å) [distorted AmO₈ triangular dodecahedron]", "V1": "4 O at 1.71 Å [VO₄ tetrahedron, angles 101 to 114°]", "V2": "4 O at 1.71 Å [VO₄ tetrahedron, angles 101 to 114°]", "O1": "1 V at 1.71 Å, 1 Am at 2.41 Å and 1 Ce at 2.52 Å", "O2": "1 V at 1.71 Å, 1 Ce at 2.41 Å and 1 Am at 2.51 Å"}, "shortest_distances_of_other_pairs_Å": {"Ce–V": 3.23, "Am–V": 3.23}, "lowest_mixture_of_other_formulas": [{"formula": "CeVO4", "space_group": "I4_1/amd", "share_of_atoms": 0.5, "formation_energy_eV_per_atom": -3.202}, {"formula": "AmVO4", "space_group": "Fddd", "share_of_atoms": 0.5, "formation_energy_eV_per_atom": -2.939, "structure_is_by_analogy": true}], "energy_above_that_mixture_meV_per_atom": 0}, "structure": {"cell": {"a": 7.346, "c": 6.464}, "sites": [["Ce", "2a", 0, 0, 0], ["Am", "2c", 0, 0.5, 0.25], ["V", "2b", 0, 0, 0.5], ["V", "2d", 0, 0.5, 0.75], ["O", "8i", 0.18, 0, 0.6689], ["O", "8i", 0.3205, 0, 0.0812]], "relaxed_in": "r²SCAN+U (U = 1 eV on Ce and 1 eV on V)", "before_relaxation": {"source": "a guess, made by putting other elements into another crystal's structure, with its cell estimated from like compounds, by learned potentials and a fit to DFT's volumes", "space_group": "I-4m2", "cell": {"a": 7.321, "c": 6.419}, "sites": [["Ce", "2a", 0, 0, 0], ["Am", "2c", 0, 0.5, 0.25], ["V", "2b", 0, 0, 0.5], ["V", "2d", 0, 0.5, 0.75], ["O", "8i", 0.1794, 0, 0.6727], ["O", "8i", 0.3172, 0, 0.0818]]}}, "notes_on_the_results": {"notes": ["Through its 8 O, Ce shares edges with 4 Am and 2 V, and corners with 4 V. Through its 8 O, Am shares edges with 4 Ce and 2 V, and corners with 4 V. Through its 4 O, V1 shares edges with 2 Ce, and corners with 4 Am. Through its 4 O, V2 shares edges with 2 Am, and corners with 4 Ce.", "The formation energy is relative to Ce's fitted energy, distorted double hcp Am (antiferromagnetic in r²SCAN, unlike the real metal), V's fitted energy and O₂'s fitted energy.", "The relaxed crystal is itself among the listed phases, one built by analogy with a form of CaCeV₂O₈.", "The magnetic order is undecided, since the lowest states are too close to rank with confidence.", "In its magnetic order, a distortion strains the crystal by up to 0.5% and shifts atoms by up to 0.01 Å, which is averaged out in the structure that is given.", "Occupations of the f and d shells' natural orbitals, out of 1 for each spin, with U = 1 eV on Ce and 1 eV on V: Ce, majority 0.89, 0.03 × 2, 0.02 × 4 and minority 0.02 × 3, 0.01 × 4; V1, majority 0.36 × 2, 0.34, 0.32, 0.30 and minority 0.35 × 2, 0.33, 0.28, 0.27; V2, majority 0.36, 0.35, 0.34, 0.30, 0.29 and minority 0.35 × 2, 0.33, 0.28 × 2.", "Any gap is under 0.05 eV. Its Fermi level lies about 0.1 eV above a gap of about 0.4 eV, with 1 electron between them for every 12 atoms, and about 0.1 eV below a gap of about 0.4 eV, with 1 hole between them for every 12 atoms. r²SCAN puts the filled 5f levels of americium too high and the empty ones too low, which can close a gap, and then makes its magnetic order unreliable.", "The crystal comes out as a metal with its U, which suits insulators: a U favours moments, and an order of charges or orbitals that would open a gap can be missed."]}, "run_times": {"relaxation_and_ground_state": ["r²SCAN+U single point, 10 runs (12 atoms, spin-polarised): from 42 s (3×3×3 k-mesh, light settings) to 5.9 min (4×4×4 k-mesh) on 4 vCPUs (Intel Xeon), summing to 26 min.", "r²SCAN+U single point, 17 runs (spin-polarised): from 45 s (12 atoms, 180 k-points, light settings) to 25 min (24 atoms, 90 k-points, light settings) on 16 vCPUs, summing to 1.9 h.", "r²SCAN+U single point, 2 runs (48 atoms, 48 k-points, spin-polarised, light settings): 22 to 85 min each on 32 vCPUs (Intel Xeon).", "r²SCAN+U search for the lowest filling of the orbitals, 3 runs (12 atoms, spin-polarised, light settings): from 37 s to 6.8 min (both of those: 16 k-points) on 4 vCPUs (Intel Xeon), summing to 12 min.", "r²SCAN+U relaxation, 7 runs (spin-polarised): from 5.3 min (12 atoms, 500 k-points, 2 steps) to 47 min (24 atoms, 256 k-points, 4 steps) on 16 vCPUs (Intel Xeon), summing to 1.7 h.", "r²SCAN+U relaxation, 2 runs (spin-polarised): 16 min (12 atoms, 500 k-points, 7 steps) and 74 min (48 atoms, 128 k-points, 4 steps) on 32 vCPUs.", "r²SCAN+U single point, with its SCF unconverged, 7 runs (spin-polarised, light settings): from 2.2 min (12 atoms, 180 k-points) to 20 min (48 atoms, 48 k-points) on 16 vCPUs, summing to 83 min.", "r²SCAN+U relaxation, with its SCF unconverged (48 atoms, 128 k-points, spin-polarised): 68 min on 16 vCPUs (Intel Xeon).", "r²SCAN+U single point with band energies, 3 runs (12 atoms, 8×8×8 k-mesh, spin-polarised): from 1.7 min (bands at 363 k-points) to 2.8 min (bands at 49 k-points) on 16 vCPUs, summing to 7.2 min.", "r²SCAN+U single point with density of states (12 atoms, 108 k-points, 864-point k-mesh for the density of states, spin-polarised): 75 s on 16 vCPUs (Intel Xeon).", "r²SCAN+U+SOC single point with density of states (12 atoms, 108 k-points, 864-point k-mesh for the density of states): 11 min on 16 vCPUs (Intel Xeon).", "Together these used 211 vCPU-hours."]}}